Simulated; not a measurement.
{"formula": "Pb3O4", "space_group": "P4_2/mbc", "property": "spin–orbit splittings at the band edges", "method": {"name": "r²SCAN with spin–orbit coupling", "program": "dft", "known_error": "In our tests on 11 semiconductors with no atom heavier than tellurium, r²SCAN's split-off energies were typically 5% under the measured ones (in Carrier and Wei, arXiv:cond-mat/0403409), while its gaps are usually too narrow, and its spin splittings have had only one test against measurement (Sakano et al., arXiv:1205.3005)."}, "notes": ["The bands, and so the gap, were made self-consistent with spin–orbit coupling, with no atom moved.", "The crystal has an inversion, which with time reversal keeps every level twofold, so no band's spins are split.", "The remaining notes are on the crystal's structure and ground state.", "The gap in r²SCAN is typically 20 to 30% too narrow, by our tests."], "values": {"r²SCAN_gap_without_the_coupling_eV": 1.52, "r²SCAN_gap_with_the_coupling_eV": 1.48, "valence_top_at": "M", "conduction_bottom_at": "Γ", "valence_spin_splitting_meV": 0, "valence_spin_splitting_coefficient_α_eV_Å": 0, "conduction_spin_splitting_meV": 0, "conduction_spin_splitting_coefficient_α_eV_Å": 0}, "measured": ["Measured: band gap 2.14 eV (red lead).", "Measured: band gap 2.1 eV (powder, optical).", "Measured: band gap 2.1 eV (diffuse reflectance spectroscopy)."], "structure": {"cell": {"a": 8.902, "c": 6.631}, "sites": [["Pb", "4d", 0, 0.5, 0.25], ["Pb", "8h", 0.1453, 0.1641, 0], ["O", "8g", 0.3289, 0.8289, 0.25], ["O", "8h", 0.0945, 0.6342, 0]], "relaxed_in": "r²SCAN", "starting_structure": "a measured one from the Crystallography Open Database"}, "ground_state": {"method": "r²SCAN", "program": "dft", "energy_above_hull_meV_per_atom": 0, "magnetic_order": "none"}, "notes_on_the_results": {"notes": ["Without the coupling, neither edge is a threefold level that lies clear of the other bands, so no split-off energy is given."]}, "run_times": {"this_property": ["r²SCAN+SOC single point with band energies (28 atoms, 16 k-points, with a search for the band edges over many further k-points): 27 s on 16 vCPUs (AMD EPYC)."]}}